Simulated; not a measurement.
{"formula": "MgTiO3", "space_group": "R-3", "property": "relaxed structure and ground state", "method": {"name": "MS2", "program": "VASP 6.6.1", "in_general": "The crystal is relaxed with density functional theory in VASP, a plane-wave PAW code, using MS2, a meta-GGA functional, with spin. DFT starts from a learned potential's guess (PET-MAD or PET-OMat) where that lies near the starting structure, and from the starting structure too where the guess goes far. A few collinear magnetic orders are tried wherever a moment survives, and the relaxation keeps the starting symmetry unless such an order lowers it. All this is at 0 K, for perfectly ordered crystals, without zero-point energy, spin–orbit coupling, a Hubbard U or long-range dispersion forces. VASP gives the energies, forces and stresses, and our own optimiser moves the atoms and the cell, with the stress corrected for the finite cutoff. In our tests, runs on one structure settled in states up to 0.17 eV per atom apart, and volumes were up to 8% too small."}, "values": {"volume_Å3_per_atom": 10.2, "density_g_per_cm3": 3.91, "formation_energy_eV_per_atom": -3.091, "band_gap_eV": 3.98, "least_direct_gap_eV": 4.0, "magnetic_order": "none"}, "structure": {"cell": {"a": 5.051, "c": 13.846}, "sites": [["Mg", "6c", 0, 0, 0.1452], ["Ti", "6c", 0, 0, 0.3558], ["O", "18f", 0.0185, 0.3721, 0.9199]], "relaxed_in": "MS2", "starting_structure": "a measured one from the Crystallography Open Database", "before_relaxation": {"space_group": "R-3", "cell": {"a": 5.054, "c": 13.898}, "sites": [["Mg", "6c", 0, 0, 0.1444], ["Ti", "6c", 0, 0, 0.355], ["O", "18f", 0.0174, 0.3726, 0.9203]]}}, "measured": ["Measured at an unlisted temperature: a = 5.054 Å and c = 13.898 Å (Yamanaka, American Mineralogist, 2005; COD 9003758). The relaxed volume is 0.5% smaller. In the measured cell, the relaxed fractional coordinates put every atom within 0.02 Å of its measured place."], "notes_on_the_results": {"notes": ["Relaxed MgTiO₃: space group R-3, 10 atoms in the primitive cell, 10.20 Å³ per atom, 3.91 g/cm³", "Neighbours: Mg has 6 O (3 at 2.04 and 3 at 2.15 Å) [MgO₆ octahedron, angles 77 to 102°]. Ti has 6 O (3 at 1.87 and 3 at 2.10 Å) [TiO₆ octahedron, uneven bonds, angles 79 to 103°]. O has 2 Ti at 1.87 and 2.10 Å and 2 Mg at 2.04 and 2.15 Å. The shortest Mg–Ti distance is 2.92 Å, Mg–Mg 2.98 Å and Ti–Ti 2.98 Å.", "Formation energy: −3.091 eV per atom, from hcp Mg (space group P6_3/mmc), hcp Ti (space group P6_3/mmc) and O₂ molecules.", "Magnetism: no moments survive from a start with parallel spins.", "Band gap (MS2): 3.98 eV, indirect, from a point near k = (0.43, −0.41, 0.33) to a point near k = (0.17, 0.33, 0.46). At their nearest, the two edges' k-points lie 0.24 Å⁻¹ apart. The least direct gap is 4.00 eV, at a point near k = (0.02, 0.43, 0.32). Here k is in the reciprocal axes of the conventional cell."]}, "run_times": {"this_calculation": ["VASP, MS2 single point, 2 runs (10 atoms): 2.2 min (4×4×4 k-mesh, spin-polarised, light settings) and 2.4 min (6×6×6 k-mesh) on 4 vCPUs (AMD EPYC).", "The learned potential PET-OMat, finite-difference Hessian to precondition DFT's relaxation (10 atoms): 6 s on 4 vCPUs (AMD EPYC).", "VASP, MS2 relaxation (10 atoms, 4×4×4 k-mesh, 3 steps): 3.5 min on 4 vCPUs (AMD EPYC).", "VASP, MS2 single point with band energies (10 atoms, 98 k-points, bands at 159 k-points): 9.4 min on 4 vCPUs (AMD EPYC).", "Together these used 71 vCPU-minutes."]}}